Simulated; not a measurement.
{"formula": "Y2Ti2O7", "space_group": "Fd-3m", "property": "the elastic constants, and the bulk, shear and Young's moduli", "method": {"name": "small strains, starting from the crystal as relaxed in optB86b-vdW", "program": "VASP 6.6.1", "run_in": "optB86b-vdW", "as_run": ["VASP strained the relaxed crystal, in optB86b-vdW."], "in_general": "The cell is strained slightly along each independent direction, its atoms are relaxed, and the elastic constants are read from the stresses, in the ground state's own method and magnetic order. The moduli are Hill's means for a dense polycrystal at 0 K. They say how a perfect crystal gives at first, and nothing of when it yields or breaks. Our DFT code, VASP or ABINIT gives the forces and stresses, and our own scripts fit the constants to them. Outside our DFT code they also relax the atoms, and they correct VASP's stress for its cutoff."}, "notes": ["VASP strained the relaxed crystal, in optB86b-vdW."], "values": {"bulk_modulus_in_GPa": 195, "shear_modulus_in_GPa": 105, "Young's_modulus_in_GPa": 267}, "structure": {"origin_choice": 2, "cell": {"a": 10.1}, "sites": [["Y", "16c", 0, 0, 0], ["Ti", "16d", 0.5, 0.5, 0.5], ["O", "8a", 0.125, 0.125, 0.125], ["O", "48f", 0.4199, 0.125, 0.125]], "relaxed_in": "optB86b-vdW", "starting_structure": "a measured one from the Crystallography Open Database"}, "notes_on_the_results": {"notes": ["Elastic constants in GPa (atoms relaxed under strains of about 1%): C₁₁ = 345, C₁₂ = 120, C₄₄ = 100.", "A polycrystal, by Hill's mean: bulk modulus 195 GPa, shear modulus 105 GPa, Young's modulus 267 GPa, Poisson's ratio 0.27."]}, "run_times": {"this_calculation": ["The learned potential PET-OMat, finite-difference Hessian to precondition DFT's relaxation, 2 runs (22 atoms): 11 s each on 4 vCPUs (AMD EPYC).", "VASP, optB86b-vdW relaxation in a fixed cell for the elastic constants, 2 runs (22 atoms, 4×4×4 k-mesh): 4.6 min (2 steps) and 6.0 min (3 steps) on 32 vCPUs.", "Together these used 5.7 vCPU-hours."]}}